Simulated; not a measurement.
{"formula": "Ti6AuZn", "space_group": "Pm-3", "property": "electric field gradients and quadrupole couplings", "method": {"name": "r²SCAN", "program": "dft", "known_error": "In our tests on 74 crystals, none a known magnet or with a U, 83 quadrupole couplings lay typically 10% from the measured ones, but small ones can be far off, and in four salts with nearly degenerate d orbitals Fe's Mössbauer splittings were mostly 1.6 to 3 times too large."}, "notes": ["The gradients are for atoms at rest. Vzz is the tensor's principal value of largest size. A coupling is the size of eQVzz/h, for the isotope's tabulated quadrupole moment Q (Stone, IAEA, INDC(NDS)-0833, 2021).", "Spin–orbit coupling is left out, which can move the gradients at and beside Au. In our tests it moved some heavy elements' by next to nothing, and Bi's in Bi₂Se₃ by over half."], "caution": "Some of these results are doubtful; see the notes after them.", "structure": {"cell": {"a": 5.07}, "sites": [["Ti", "6f", 0.2502, 0, 0.5], ["Au", "1a", 0, 0, 0], ["Zn", "1b", 0.5, 0.5, 0.5]], "relaxed_in": "r²SCAN", "starting_structure": "a calculated one from the Open Quantum Materials Database"}, "values": {"sites": {"Ti": {"Vzz_1e21_V_per_m2": 3.76, "asymmetry": 0.56, "Vzz_axis": "along ⟨100⟩ (towards a neighbouring Ti)", "isotope": "49Ti", "quadrupole_coupling_size_MHz": 22.4, "highest_NQR_line_MHz": 4.65}, "Au": {"Vzz_1e21_V_per_m2": null}, "Zn": {"Vzz_1e21_V_per_m2": -0.15, "asymmetry": 0.58, "isotope": "67Zn", "quadrupole_coupling_size_MHz": 0.454, "highest_NQR_line_MHz": 0.129}}}, "ground_state": {"method": "r²SCAN", "program": "dft", "energy_above_hull_meV_per_atom": 10, "magnetic_order": "antiferromagnetic"}, "notes_on_the_results": {"notes": ["In 10²¹ V/m², Vzz comes out as −0.9 (asymmetry 0.04) at Au. That isn't given as a value, since this run lacks the harder PAW data that we use for that element.", "At Zn, a coarser mesh of k-points may change the gradient by up to a quarter, or by 0.04 × 10²¹ V/m² where it is small.", "The gradients are those of the magnetic state, whose order, uneven filling of the orbitals or slight distortion can give a site a gradient or an asymmetry that the structure's symmetry forbids. Where it makes a site's atoms differ, the largest is given. Vzz runs from +3.57 to +3.76 at Ti. An NQR line leaves out the hyperfine field of that order, which would split it.", "The remaining notes are on the crystal's structure and ground state.", "DFT often gives a metal weak moments that the real one lacks, so this one's may not be real."]}, "run_times": {"this_property": ["r²SCAN single point with electric field gradients, 2 runs (16 atoms, spin-polarised): 47 s (350 k-points) and 95 s (800 k-points) on 16 vCPUs (AMD EPYC)."]}}